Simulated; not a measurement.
{"material": "HfO2 with Pb on 9.38% of the cation sites and compensating vacancies on 4.69% of the O sites, stress-free", "wanted": "its permittivity, stiffness and piezoelectric constants", "series": ["HfO2 with 3 X on cation sites and 3 anion vacancies, in a cell of 32 formula units, stress-free: the element X changes", "Fluorite oxides with 3 Pb on cation sites and 3 anion vacancies, in a cell of 32 formula units, stress-free: the host changes", "HfO2 with n Pb on cation sites and n anion vacancies, in a cell of 32 formula units, stress-free: the number n changes"], "method": "Plane-wave PAW DFT in our DFT code, at 0 K, in a neutral periodic cell of 32 formula units, Hf29Pb3O61, with a smooth cutoff centred at 570 eV (510 in HSE06). Structures were searched with the learned potential PET-MAD, and relaxed on the forces of r²SCAN+rVV10. The cations are in one fixed quasi-random arrangement. Vacancies and guest anions are on the lowest sites that a search of each stress-free phase found. The search for the tetragonal phase leans against forms in which Hf and Zr lose their eighth bond, so such a form can lie lower. The cell's edges are relaxed and its angles held, but for the monoclinic one. Values in r²SCAN, PBEsol, LDA and HSE06 are each relaxed again in that functional, on its own lattice. Gaps are between the last filled and the first empty level on four k-points that include Γ, after a search for lower electronic states. Optical permittivities and Born charges are by perturbation theory, on k-points that our DFT code refines. The ions' harmonic response, the stiffness and the Berry phases are by finite differences on the k-point (¼, ¼, ¼), and in HSE06 on those four points.", "definitions": "Permittivities are relative and at fixed strain, stiffnesses are at fixed field, and piezoelectric constants are the proper ones. All are those of one domain, with no part from moving walls, hopping defects or a change of phase. Axes 1, 2 and 3 are x, y and z, which lie along or near each cell's a, b and c. In the polar phase a is the long axis, and c points along the polarisation as counted from the fluorite structure. The tetragonal phase has a cell like the fluorite's, and its fourfold axis is that of its largest shift, which is usually a. d33f is along c, with the plane across it clamped. A mean is a third of the trace. The effective polar frequency is that at which one vibration with all the Born charges' strength would give the ions' part of the permittivity. The shifts are means along axis 3, for a field or a strain along it, and linearity is tested only there. Coordinations are Hoppe's effective ones.", "known_errors": ["Mean errors of r²SCAN+rVV10 against measurements at room temperature, with marks that were set beforehand: monoclinic and polar fluorites' static permittivity, 17% on 4 values (mark 25%); bulk yttria-stabilised zirconia's static permittivity, 21% on 4 values (mark 20%) and 44% on 1 change with doping, which misses; doped tetragonal and cubic films' static permittivity, 41% on 6 values (mark 25%), which misses; yttria-stabilised zirconia's optical permittivity, 9% on 1 value (mark 10%).", "For HfO2 and its alloys alone, the sizes were off by these amounts: static permittivity −31 to +145% (8 values).", "For ZrO2 and its alloys alone, the sizes were off by these amounts: static permittivity −11 to +27% (6 values); optical permittivity +9% (1 value).", "Laboratories differ by up to about half on these permittivities. Stiffnesses, piezoelectric constants, strained films and uncompensated vacancies weren't checked against measurements.", "Against denser k-meshes, in one or two doped cells, the semilocal permittivities, stiffnesses and e33 moved by 0.2% at most, and the shears' e by under 2%, but the one k-point splits tetragonal HfO2's two equal principal values by up to 6%.", "In 16 polar cells VASP, along our DFT code's patterns of shifts, differed on average by 2.9% in the ions' part of ε33, 3.7% in e33 and 0.6% in C33.", "In 3 doped hafnias, the standard deviation between two or three quasi-random arrangements was 0 to 2% in the monoclinic phase's mean static permittivity, 1 to 5% in the polar one's, 18 to 39% in the tetragonal one's and 7 to 43% in e33.", "In 5 doped zirconias, the standard deviation between two or three quasi-random arrangements was 0 to 1% in the monoclinic phase's mean static permittivity, 1 to 10% in the polar one's, 2 to 7% in the tetragonal one's and 3 to 32% in e33."], "doubts": ["Some of these results are doubtful; see the notes after them."], "phases": {"polar orthorhombic (Pca2₁)": {"mean_static_permittivity": {"r²SCAN+rVV10": 23.1, "r²SCAN": 23.9, "PBEsol": 24.7, "LDA": 23.2, "HSE06": 23.3}, "static_permittivity_11_22_33": {"r²SCAN+rVV10": [20.9, 22.6, 25.9], "r²SCAN": [21.4, 23.5, 26.7], "PBEsol": [22.2, 24.4, 27.4], "LDA": [21.1, 23.0, 25.5], "HSE06": [20.9, 22.8, 26.3]}, "mean_optical_permittivity": {"r²SCAN+rVV10": 4.91, "r²SCAN": 4.86, "PBEsol": 5.34, "LDA": 5.39, "HSE06": 4.55}, "e33_C_per_m2": {"r²SCAN+rVV10": -1.5, "r²SCAN": -1.42, "PBEsol": -1.54, "LDA": -1.56, "HSE06": -1.45}, "e31_C_per_m2": {"r²SCAN+rVV10": -1.98, "r²SCAN": -2.23, "PBEsol": -1.96, "LDA": -1.52, "HSE06": -2.23}, "e32_C_per_m2": {"r²SCAN+rVV10": -2.06, "r²SCAN": -2.02, "PBEsol": -2.06, "LDA": -1.95, "HSE06": -1.95}, "e15_C_per_m2": {"r²SCAN+rVV10": -0.33, "r²SCAN": -0.42, "PBEsol": -0.32, "LDA": -0.2, "HSE06": -0.47}, "e24_C_per_m2": {"r²SCAN+rVV10": 0.49, "r²SCAN": 0.44, "PBEsol": 0.52, "LDA": 0.59, "HSE06": 0.36}, "d33_pm_per_V": {"r²SCAN+rVV10": -2.0, "r²SCAN": -1.6, "PBEsol": -2.3, "LDA": -2.7, "HSE06": -1.9}, "d31_pm_per_V": {"r²SCAN+rVV10": -4.4, "r²SCAN": -6.2, "PBEsol": -4.5, "LDA": -2.1, "HSE06": -6.7}, "d32_pm_per_V": {"r²SCAN+rVV10": -4.7, "r²SCAN": -4.2, "PBEsol": -4.9, "LDA": -4.7, "HSE06": -3.7}, "d15_pm_per_V": {"r²SCAN+rVV10": -4.4, "r²SCAN": -6.5, "PBEsol": -4.8, "LDA": -2.5, "HSE06": -7.7}, "d24_pm_per_V": {"r²SCAN+rVV10": 6.0, "r²SCAN": 5.6, "PBEsol": 6.9, "LDA": 7.4, "HSE06": 4.5}, "d33f_pm_per_V": {"r²SCAN+rVV10": -4.51, "r²SCAN": -4.3, "PBEsol": -4.95, "LDA": -4.76, "HSE06": -4.38}, "C11_C22_C33_GPa": {"r²SCAN+rVV10": [313, 307, 327], "r²SCAN": [284, 307, 325], "PBEsol": [294, 290, 308], "LDA": [339, 306, 324], "HSE06": [268, 312, 324]}, "C23_C13_C12_GPa": {"r²SCAN+rVV10": [97, 83, 103], "r²SCAN": [97, 74, 95], "PBEsol": [91, 82, 99], "LDA": [99, 100, 119], "HSE06": [94, 67, 92]}, "C44_C55_C66_GPa": {"r²SCAN+rVV10": [83, 76, 97], "r²SCAN": [80, 67, 92], "PBEsol": [76, 69, 90], "LDA": [81, 80, 98], "HSE06": [81, 62, 91]}, "Hill_bulk_and_shear_moduli_GPa": {"r²SCAN+rVV10": [167, 94], "r²SCAN": [160, 89], "PBEsol": [159, 87], "LDA": [178, 94], "HSE06": [155, 88]}, "gap_eV": {"r²SCAN+rVV10": 3.31, "r²SCAN": 3.37, "PBEsol": 2.85, "LDA": 2.81, "HSE06": 4.11}, "lattice_constants_A": {"r²SCAN+rVV10": [5.282, 5.009, 5.107], "r²SCAN": [5.304, 5.028, 5.126], "PBEsol": [5.279, 5.013, 5.108], "LDA": [5.227, 4.967, 5.06], "HSE06": [5.306, 5.036, 5.13]}, "what_explains_them_in_r²SCAN+rVV10": {"volume_per_cation_site_A3": 33.78, "density_g_per_cm3": 10.406, "by_element": {"Pb": {"coordination": 5.6, "bond_A": 2.42, "bader_charge_e": 1.36, "mean_born_charge_e": 3.37, "shift_against_O_pm_per_MV_per_cm": 1.24, "shift_against_O_pm_per_percent_of_strain": -2.59}, "Hf": {"coordination": 6.4, "bond_A": 2.119, "bader_charge_e": 2.72, "mean_born_charge_e": 5.2, "shift_against_O_pm_per_MV_per_cm": 0.87, "shift_against_O_pm_per_percent_of_strain": -1.08}, "O": {"coordination": 3.2, "bond_A": 2.125, "bader_charge_e": -1.36, "mean_born_charge_e": -2.64}}, "largest_shear_stress_that_the_held_shape_leaves_GPa": 0.4, "anions'_mean_polar_shift_A": 0.277, "vacancies'_and_guest_anions'_sites": [{"what": "anion vacancy", "bonded_sites": ["Hf", "Hf", "Pb"], "nearest_dopant_A": 2.0, "nearest_vacancy_A": 2.8}, {"what": "anion vacancy", "bonded_sites": ["Hf", "Hf", "Pb"], "nearest_dopant_A": 2.0, "nearest_vacancy_A": 2.8}, {"what": "anion vacancy", "bonded_sites": ["Hf", "Hf", "Pb"], "nearest_dopant_A": 2.0, "nearest_vacancy_A": 6.9}], "effective_polar_frequency_per_cm": 288, "ions'_part_of_the_permittivity_33": {"linear": 21.0, "between fields of ±1 MV/cm": 21.0}, "with_the_ions_clamped": {"e33_C_per_m2": 0.61, "C33_GPa": 411}, "ions'_part_of_e33_C_per_m2": {"linear": -2.11, "between strains of ±0.5%": -2.11}}}, "tetragonal (P4₂/nmc)": {"mean_static_permittivity": {"r²SCAN+rVV10": 30.5, "r²SCAN": 28.6, "PBEsol": 29.7, "LDA": 28.5, "HSE06": 28.3}, "static_permittivity's_principal_values": {"r²SCAN+rVV10": [23.2, 27.7, 40.5], "r²SCAN": [23.9, 29.4, 32.6], "PBEsol": [24.6, 29.2, 35.4], "LDA": [23.8, 28.5, 33.2], "HSE06": [23.3, 28.0, 33.5]}, "mean_optical_permittivity": {"r²SCAN+rVV10": 4.9, "r²SCAN": 4.87, "PBEsol": 5.33, "LDA": 5.36, "HSE06": 4.57}, "Hill_bulk_and_shear_moduli_GPa": {"r²SCAN+rVV10": [181, 52]}, "gap_eV": {"r²SCAN+rVV10": 3.6, "r²SCAN": 3.66, "PBEsol": 3.21, "LDA": 3.19, "HSE06": 4.38}, "lattice_constants_A": {"r²SCAN+rVV10": [5.104, 5.164, 5.098], "r²SCAN": [5.118, 5.183, 5.11], "PBEsol": [5.104, 5.16, 5.097], "LDA": [5.057, 5.108, 5.055], "HSE06": [5.118, 5.181, 5.111]}, "share_of_Hf_and_Zr_with_eight_bonds_of_those_that_vacancies_allow": {"r²SCAN+rVV10": 0.33, "r²SCAN": 0.28, "PBEsol": 0.28, "LDA": 0.33, "HSE06": 0.28}, "what_explains_them_in_r²SCAN+rVV10": {"volume_per_cation_site_A3": 33.59, "density_g_per_cm3": 10.465, "by_element": {"Pb": {"coordination": 6.0, "bond_A": 2.438, "bader_charge_e": 1.4, "mean_born_charge_e": 3.45, "shift_against_O_pm_per_MV_per_cm": 1.33}, "Hf": {"coordination": 6.6, "bond_A": 2.133, "bader_charge_e": 2.73, "mean_born_charge_e": 5.24, "shift_against_O_pm_per_MV_per_cm": 1.33}, "O": {"coordination": 3.3, "bond_A": 2.141, "bader_charge_e": -1.36, "mean_born_charge_e": -2.66}}, "largest_shear_stress_that_the_held_shape_leaves_GPa": 2.1, "anions'_mean_tetragonal_shift_along_a_b_c_A": [0.02, 0.22, 0.03], "vacancies'_and_guest_anions'_sites": [{"what": "anion vacancy", "bonded_sites": ["Hf", "Hf", "Pb", "Pb"], "nearest_dopant_A": 2.1, "nearest_vacancy_A": 3.3}, {"what": "anion vacancy", "bonded_sites": ["Hf", "Hf", "Hf", "Pb"], "nearest_dopant_A": 2.1, "nearest_vacancy_A": 3.3}, {"what": "anion vacancy", "bonded_sites": ["Hf", "Hf", "Hf", "Pb"], "nearest_dopant_A": 2.1, "nearest_vacancy_A": 6.3}], "effective_polar_frequency_per_cm": 244, "ions'_part_of_the_permittivity_33": {"linear": 30.3, "between fields of ±1 MV/cm": 31.3}}}, "monoclinic (P2₁/c)": {"mean_static_permittivity": {"r²SCAN+rVV10": 19.4, "r²SCAN": 19.8, "PBEsol": 20.4, "LDA": 19.6, "HSE06": 19.1}, "static_permittivity's_principal_values": {"r²SCAN+rVV10": [16.7, 20.5, 20.9], "r²SCAN": [17.1, 20.8, 21.5], "PBEsol": [17.5, 21.6, 22.2], "LDA": [16.7, 20.7, 21.4], "HSE06": [16.8, 19.9, 20.6]}, "mean_optical_permittivity": {"r²SCAN+rVV10": 4.84, "r²SCAN": 4.78, "PBEsol": 5.24, "LDA": 5.29, "HSE06": 4.46}, "Hill_bulk_and_shear_moduli_GPa": {"r²SCAN+rVV10": [148, 86]}, "gap_eV": {"r²SCAN+rVV10": 3.21, "r²SCAN": 3.23, "PBEsol": 2.76, "LDA": 2.75, "HSE06": 3.91}, "lattice_constants_A": {"r²SCAN+rVV10": [5.271, 5.052, 5.23], "r²SCAN": [5.312, 5.086, 5.23], "PBEsol": [5.289, 5.067, 5.221], "LDA": [5.227, 5.012, 5.184], "HSE06": [5.327, 5.106, 5.223]}, "what_explains_them_in_r²SCAN+rVV10": {"angles_deg": [90.0, 90.0, 98.1], "volume_per_cation_site_A3": 34.47, "density_g_per_cm3": 10.197, "by_element": {"Pb": {"coordination": 4.8, "bond_A": 2.377, "bader_charge_e": 1.35, "mean_born_charge_e": 3.31, "shift_against_O_pm_per_MV_per_cm": 1.3}, "Hf": {"coordination": 6.4, "bond_A": 2.117, "bader_charge_e": 2.71, "mean_born_charge_e": 5.16, "shift_against_O_pm_per_MV_per_cm": 0.55}, "O": {"coordination": 3.3, "bond_A": 2.123, "bader_charge_e": -1.35, "mean_born_charge_e": -2.62}}, "largest_shear_stress_that_the_held_shape_leaves_GPa": 0.4, "vacancies'_and_guest_anions'_sites": [{"what": "anion vacancy", "bonded_sites": ["Hf", "Hf", "Pb"], "nearest_dopant_A": 2.1, "nearest_vacancy_A": 2.8}, {"what": "anion vacancy", "bonded_sites": ["Hf", "Hf", "Pb"], "nearest_dopant_A": 2.1, "nearest_vacancy_A": 2.8}, {"what": "anion vacancy", "bonded_sites": ["Hf", "Hf", "Pb"], "nearest_dopant_A": 2.1, "nearest_vacancy_A": 7.4}], "effective_polar_frequency_per_cm": 320, "ions'_part_of_the_permittivity_33": {"linear": 15.7, "between fields of ±1 MV/cm": 15.7}}}}, "changes": {"from": "HfO2, stress-free", "the polar phase's mean static permittivity": {"r²SCAN+rVV10": 2.2, "r²SCAN": 2.3, "PBEsol": 2.4, "LDA": 2.1, "HSE06": 2.5, "methods_agree_on_the_sign": "yes"}, "the polar phase's e33, in C/m²": {"r²SCAN+rVV10": -0.1, "r²SCAN": -0.15, "PBEsol": -0.2, "LDA": -0.09, "HSE06": -0.15, "methods_agree_on_the_sign": "yes"}, "the polar phase's d33 with its plane clamped, in pm/V": {"r²SCAN+rVV10": -1.09, "r²SCAN": -1.2, "PBEsol": -1.53, "LDA": -1.12, "HSE06": -1.27, "methods_agree_on_the_sign": "yes"}, "the tetragonal phase's mean static permittivity": {"r²SCAN+rVV10": -49.1, "r²SCAN": -93.5, "PBEsol": -55.7, "LDA": -27.7, "HSE06": -53.0, "methods_agree_on_the_sign": "yes"}, "the monoclinic phase's mean static permittivity": {"r²SCAN+rVV10": 2.1, "r²SCAN": 2.2, "PBEsol": 2.2, "LDA": 2.1, "HSE06": 2.1, "methods_agree_on_the_sign": "yes"}}, "r²SCAN+rVV10_structure_of_the_polar_phase": {"cell_A": [[10.564, 0.0, 0.0], [0.0, 10.018, 0.0], [0.0, 0.0, 10.214]], "fractional_positions": {"Pb": "0.0063 0.0291 0.0034; 0.7475 0.5150 0.7553; 0.5019 0.5147 0.5009", "Hf": "0.9865 0.9893 0.5009; 0.0145 0.7544 0.7518; 0.0196 0.7525 0.2461; 0.9816 0.4798 0.9970; 0.9797 0.4888 0.5024; 0.0102 0.2588 0.7460; 0.0133 0.2636 0.2675; 0.7640 0.9797 0.7432; 0.7679 0.9945 0.2493; 0.7452 0.7649 0.0151; 0.7489 0.7604 0.4828; 0.7681 0.4838 0.2514; 0.7278 0.2530 0.9981; 0.7343 0.2506 0.5034; 0.4821 0.9914 0.0010; 0.4769 0.9861 0.4927; 0.4933 0.7683 0.7612; 0.5170 0.7570 0.2419; 0.4871 0.4872 0.0052; 0.5149 0.2500 0.7477; 0.5161 0.2581 0.2546; 0.2577 0.9894 0.7499; 0.2644 0.9849 0.2517; 0.2292 0.7486 0.9989; 0.2262 0.7533 0.4985; 0.2654 0.4869 0.7458; 0.2666 0.4851 0.2447; 0.2482 0.2615 0.9904; 0.2373 0.2593 0.5009", "O": "0.8491 0.8306 0.8595; 0.8872 0.8462 0.6173; 0.8727 0.8553 0.3688; 0.8846 0.8480 0.1258; 0.9500 0.5814 0.8229; 0.8034 0.5820 0.5410; 0.9337 0.5836 0.3157; 0.8151 0.5823 0.0632; 0.8730 0.3328 0.8836; 0.8843 0.3514 0.6236; 0.8690 0.3482 0.3798; 0.8860 0.3481 0.1319; 0.9282 0.0775 0.7902; 0.8102 0.0724 0.5598; 0.9345 0.0889 0.3179; 0.8029 0.0902 0.0780; 0.6103 0.8745 0.8801; 0.6345 0.8345 0.6314; 0.6155 0.8872 0.3801; 0.6345 0.8945 0.1293; 0.6823 0.6573 0.3110; 0.5720 0.6604 0.0557; 0.6009 0.3709 0.8868; 0.6379 0.3622 0.6337; 0.6276 0.3837 0.3730; 0.6333 0.3916 0.1280; 0.6766 0.1370 0.8314; 0.5717 0.1293 0.5834; 0.6764 0.1505 0.3262; 0.5569 0.1548 0.0787; 0.3586 0.8543 0.8763; 0.3820 0.8531 0.6243; 0.3652 0.8436 0.3733; 0.3881 0.8542 0.1213; 0.4532 0.5847 0.8121; 0.3052 0.5947 0.5790; 0.4321 0.5840 0.2812; 0.3116 0.5761 0.0558; 0.3667 0.3582 0.8734; 0.3765 0.3411 0.6288; 0.3651 0.3537 0.3715; 0.3852 0.3480 0.1231; 0.4237 0.0858 0.8260; 0.3114 0.0839 0.5686; 0.4290 0.0862 0.3233; 0.3015 0.0845 0.0694; 0.1146 0.8837 0.8753; 0.1319 0.8917 0.6250; 0.1150 0.8911 0.3755; 0.1458 0.8730 0.1344; 0.1891 0.6568 0.8171; 0.0587 0.6579 0.5688; 0.1834 0.6507 0.3234; 0.0703 0.6418 0.0754; 0.1200 0.3882 0.8766; 0.1319 0.3922 0.6271; 0.1168 0.3949 0.3791; 0.1319 0.3595 0.1238; 0.1747 0.1524 0.8265; 0.0656 0.1605 0.5640; 0.1794 0.1546 0.3155"}}, "notes_on_the_results": {"doubts": ["In every method the tetragonal cell has distorted with the cell's own period, and only 28 to 33% of the Hf and Zr that could have eight bonds keep them. That can halve its permittivity."]}, "run_times": ["one phase's search with PET-MAD, and its r²SCAN+rVV10 relaxations in our DFT code, 6 runs (93 atoms): 1,063 to 9,190 s each on 8 vCPUs (AMD EPYC).", "r²SCAN+rVV10 relaxations and responses to fields and strains, for 3 phases, in our DFT code (93 atoms): 5,058 s on 16 vCPUs (AMD EPYC).", "the phases relaxed again in r²SCAN, in our DFT code, with steps from PET-MAD (93 atoms): 207 s on 8 vCPUs (AMD EPYC).", "r²SCAN relaxations and responses to fields and strains, for 3 phases, in our DFT code (93 atoms): 3,543 s on 16 vCPUs (Intel Xeon).", "the phases relaxed again in PBEsol, in our DFT code, with steps from PET-MAD (93 atoms): 113 s on 8 vCPUs (AMD EPYC).", "PBEsol relaxations and responses to fields and strains, for 3 phases, in our DFT code (93 atoms): 2,139 s on 16 vCPUs (AMD EPYC).", "the phases relaxed again in LDA, in our DFT code, with steps from PET-MAD (93 atoms): 236 s on 8 vCPUs (AMD EPYC).", "LDA relaxations and responses to fields and strains, for 3 phases, in our DFT code (93 atoms): 1,385 s on 16 vCPUs (AMD EPYC).", "HSE06 relaxations and responses to fields and strains, for 3 phases, in our DFT code (93 atoms): 538 s on one H200."]}